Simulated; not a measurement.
{"formula": "ErNiIn", "space_group": "P-62m", "property": "electric field gradients and quadrupole couplings", "method": {"name": "r²SCAN", "program": "our DFT code", "known_error": "In our tests on 74 crystals, 83 quadrupole couplings of various elements lay typically 10% from the measured ones, and within 25% four times in five, though small ones can be far off."}, "notes": ["The gradients are for atoms at rest. Vzz is the tensor's principal value of largest size. A coupling is the size of eQVzz/h, for the isotope's tabulated quadrupole moment Q (Stone, IAEA, INDC(NDS)-0833, 2021). A site's number counts its element's sites in the structure's order.", "Spin–orbit coupling is left out, which can move the gradients at and beside In. In our tests it moved some heavy elements' by next to nothing, and Bi's in Bi₂Se₃ by over half.", "In our tests on five metals of lanthanides with 4f in the core, each relaxed in both codes, our DFT code's and VASP's gradients at atoms other than the lanthanide and Pt differed by up to a quarter, and small ones and their asymmetries by more.", "Any hyperfine field from the 4f moments of Er is left out.", "The remaining notes are on the crystal's structure and ground state.", "Er is calculated as trivalent, with its 4f electrons held in the core, so their moment and levels are left out. Its PAW file is pslibrary's, regenerated with an added f projector that was set by agreement with VASP."], "caution": "Some of these results are doubtful; see the notes after them.", "values": {"sites": {"Er": {"Vzz_1e21_V_per_m2": null}, "Ni1": {"Vzz_1e21_V_per_m2": 3.43, "asymmetry": 0.0, "isotope": "61Ni", "quadrupole_coupling_size_MHz": 13.4, "highest_NQR_line_MHz": 6.72}, "Ni2": {"Vzz_1e21_V_per_m2": 6.54, "asymmetry": 0.0, "isotope": "61Ni", "quadrupole_coupling_size_MHz": 25.6, "highest_NQR_line_MHz": 12.8}, "In": {"Vzz_1e21_V_per_m2": -4.22, "asymmetry": 0.6, "Vzz_axis": "at right angles to c", "isotope": "115In", "quadrupole_coupling_size_MHz": 78.7, "highest_NQR_line_MHz": 12.7}}}, "structure": {"cell": {"a": 7.375, "c": 3.708}, "sites": [["Er", "3f", 0.4104, 0, 0], ["Ni", "1a", 0, 0, 0], ["Ni", "2d", "1/3", "2/3", 0.5], ["In", "3g", 0.7445, 0, 0.5]], "relaxed_in": "r²SCAN", "starting_structure": "a calculated one from the Materials Project"}, "ground_state": {"method": "r²SCAN", "program": "our DFT code", "energy_above_hull_meV_per_atom": 6, "magnetic_order_without_4f_moments": "none"}, "notes_on_the_results": {"notes": ["In 10²¹ V/m², Vzz comes out as +4.28 (asymmetry 0.44) at Er. That isn't given as a value, since the 4f electrons are frozen as a round shell, which leaves out their own gradient.", "By Löwdin's projections, In's p orbital along the axis of Vzz holds 0.89 electrons, and the two across it 0.80 each on average. These counts move charge from anions to cations, so they compare only between sites with like neighbours, and to about 0.03 electron. In our tests an imbalance of under 0.2 electron followed the gradient poorly.", "The gradient at Ni1 and Ni2 is less sure than the known error says. In our repeats of gradients over 0.3 × 10²¹ V/m² that passed our other checks, our DFT code's and VASP's sizes differed by over a quarter at 17 of 48 sites of Ni and 12 of 44 of Ir, against 4% of all others.", "At Ni1 and Ni2, a coarser mesh of k-points may change the gradient by up to a quarter, or by 0.04 × 10²¹ V/m² where it is small."]}, "run_times": {"this_property": ["Our DFT code, r²SCAN single point with electric field gradients (9 atoms, 2,662 k-points): 29 s on 16 vCPUs (AMD EPYC).", "Our DFT code, r²SCAN single point with electric field gradients (9 atoms, 1,377 k-points): 55 s on 4 vCPUs (AMD EPYC).", "Our DFT code, r²SCAN single point (9 atoms, 637 k-points): 41 s on 4 vCPUs (AMD EPYC).", "Together these used 14 vCPU-minutes."]}}